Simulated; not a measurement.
{"formula": "In5Cl9", "space_group": "R-3c", "property": "band gap", "method": {"name": "HSE06, without phonons or spin–orbit coupling, but for the values that name the coupling", "program": "dft", "known_error": "In our tests on 31 oxides and halides of Zn, Cd, Ga, In, Ge, Sn or Sb, HSE06's gap was nearly always narrower than the measured one, by 0.55 eV on average."}, "notes": ["HSE06's band edges were sought on its k-mesh, at points where the ground state's bands lie at or near their edges, and where its own levels pointed to a narrower gap. So a place that symmetry doesn't fix is usually taken from those bands, and is only rough.", "Coordinates of k are in the reciprocal axes of the conventional cell."], "structure": {"cell": {"a": 12.248, "c": 17.315}, "sites": [["In", "12c", 0, 0, 0.1465], ["In", "18e", 0.3216, 0, 0.25], ["Cl", "18e", 0.8414, 0, 0.25], ["Cl", "36f", 0.0101, 0.1835, 0.4144]], "relaxed_in": "r²SCAN+rVV10", "starting_structure": "a measured one from the Crystallography Open Database"}, "values": {"band_gap_eV": 3.68, "gap_type": "indirect, but nearly direct", "valence_top_at": "near k = (0.05, 0.14, 0.85)", "conduction_bottom_at": "near k = (0, 0, 1)", "least_direct_gap_eV": 3.71, "least_direct_gap_at": "near k = (0.08, 0, 0.93)", "band_gap_with_spin_orbit_eV": 3.67}, "ground_state": {"method": "r²SCAN+rVV10", "program": "dft", "energy_above_hull_meV_per_atom": 19, "band_gap_eV": 3.08, "magnetic_order": "none"}, "notes_on_the_results": {"notes": ["At their nearest, the two edges' k-points lie 0.11 Å⁻¹ apart.", "The gap with spin–orbit coupling is HSE06's, less the 0.01 eV that the coupling takes from the gap in r²SCAN on this structure."]}, "run_times": {"this_property": ["HSE06 single point with band energies (28 atoms, 2×2×2 k-mesh, bands at 3 k-points): 42 s on 16 vCPUs (AMD EPYC).", "r²SCAN single point (28 atoms, 3×3×3 k-mesh): 15 s on 4 vCPUs (AMD EPYC).", "r²SCAN single point (28 atoms, 54 k-points): 10 s on 16 vCPUs (AMD EPYC).", "r²SCAN single point with band energies, 3 runs (28 atoms, 3×3×3 k-mesh): from 11 s (bands at 26 k-points) to 19 s (bands at 36 k-points) on 16 vCPUs (AMD EPYC), summing to 42 s.", "r²SCAN+SOC single point with band energies (28 atoms, 3×3×3 k-mesh, with a search for the band edges over many further k-points): 21 s on 16 vCPUs (AMD EPYC).", "Together these used 32 vCPU-minutes.", "Of these, the runs added for a study of the band edges with spin–orbit coupling (methods run: r²SCAN, r²SCAN+SOC) used 20 vCPU-minutes.", "A calculation may also rest on runs that weren't added for it."]}}